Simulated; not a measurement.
{"formula": "K2IrCuH6", "space_group": "P-3m1", "property": "refractive index and optical absorption", "method": {"name": "r²SCAN by independent particles, moved to HSE06's gap, without excitons, local fields, phonons or spin–orbit coupling", "program": "dft", "known_error": "In our tests on 54 crystals with direct gaps over 1.2 eV, it missed the refractive index measured below the gap by 3% on average, while Abbe numbers were about a quarter too high, and absorption near the edge was often only half the measured."}, "notes": ["If p, d or f levels of Ir form a band edge, spin–orbit coupling mixes them, which can brighten a weak or forbidden transition, though not one that parity forbids, and can shrink the spread between polarisations.", "If this gap lies between the filled and the empty d levels of Ir, excitations within that shell can absorb light far below it.", "The onsets share the error of HSE06's gap. In our tests on nine compounds of Pd, Pt or Ir without moments, none an oxide, fluoride or chloride, HSE06 missed the measured gap by 0.3 eV on average, either way.", "The remaining notes are on the crystal's structure and ground state.", "The gap in r²SCAN is typically 20 to 30% too narrow, by our tests."], "structure": {"cell": {"a": 5.679, "c": 4.946}, "sites": [["K", "2d", "1/3", "2/3", 0.2369], ["Ir", "1a", 0, 0, 0], ["Cu", "1b", 0, 0, 0.5], ["H", "6i", 0.1371, 0.8629, 0.7954]], "relaxed_in": "r²SCAN", "starting_structure": "a calculated one from the Alexandria database"}, "values": {"refractive_index_at_long_wavelengths": 1.9, "electronic_permittivity": 3.59, "refractive_index_at_589_nm": 1.97, "refractive_index_at_589_nm_by_polarisation": {"across c": 1.83, "along c": 2.22}, "birefringence_at_long_wavelengths": 0.297, "birefringence_at_589_nm": 0.384, "abbe_number": 15, "onset_of_direct_absorption_at_1_per_μm_eV": 3.46, "onset_above_band_gap_eV": 0.3, "onset_of_direct_absorption_at_10_per_μm_eV": 3.54, "direct_absorption_at_589_nm_per_μm": 0, "efficiency_of_an_ideal_solar_cell_0.5_μm_thick_by_direct_absorption_percent": 1.9}, "ground_state": {"method": "r²SCAN", "program": "dft", "energy_above_hull_meV_per_atom": 22, "magnetic_order": "none"}, "notes_on_the_results": {"notes": ["Every transition is moved up by 1.13 eV, which makes the least direct gap 3.15 eV, as in HSE06. That is also its band gap.", "The transition across r²SCAN's least direct gap, at L, is weak: its Kane energy 2|p|²/m is 0.04 eV, as a mean over polarisations (0.05 across c and 0.00 along c). The first transition at that point whose mean Kane energy is 1 eV or more lies 1.20 eV higher.", "Direct absorption that is under 1 per μm, but can still matter in a thick piece, begins at the least direct gap of 3.15 eV.", "Some polarisation reaches 1 per μm at 3.37 eV, and at 3.46 eV all of them do, a spread of 0.09 eV. By axis, it is first reached at 3.37 eV across c and 3.46 eV along c.", "Up to 10 eV, the mean ε₂, smoothed by 0.1 eV, has peaks of 2.6 at 4.4 eV, 5.1 at 7.7 eV and 4.1 at 8.7 eV.", "Sunlight (AM1.5G) offers 1.2 mA/cm² above the band gap of 3.15 eV, of which a film 500 nm thick on a mirror, with no reflection at its front, absorbs 0.7. With only the radiative loss of a perfect absorber with that gap, a film's efficiency would be 1.9%.", "Spin–orbit coupling, which is left out, narrows the band gap by 0.07 eV, but hardly changes the least direct one."]}, "run_times": {"this_property": ["HSE06 single point with band energies (10 atoms, 80 k-points, bands at 6 k-points): 18 s on 16 vCPUs (Intel Xeon).", "r²SCAN single point with independent-particle optics (10 atoms, 150 k-points, 66 bands, k·p interpolation between the k-points): 30 s on 4 vCPUs (Intel Xeon).", "r²SCAN single point with independent-particle optics (10 atoms, 150 k-points, 1 k-point for the optics, 20 empty bands): 11 s on 4 vCPUs (Intel Xeon).", "Together these used 7.5 vCPU-minutes."]}}